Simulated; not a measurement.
{"formula": "CaCo2PtSi2", "space_group": "Imma", "property": "plasma frequency and Fermi velocity", "method": {"name": "r²SCAN", "program": "The DFT code and BoltzTraP2 26.3.1", "known_error": "In our tests on 28 metals, its plasma frequencies missed the measured ones by 13% in the median and were mostly too high, most of all in the magnets Fe and FeSn, at 1.7 and 2.6 times the measured."}, "notes": ["BoltzTraP2 interpolated the bands from 1352 irreducible k-points. The sums over the Fermi surface are at 300 K, without spin–orbit coupling. The plasma frequency is Drude's, unscreened. All electrons are taken to have one mean free path λ, which isn't calculated. Correlations that make electrons heavier are left out.", "The remaining notes are on the crystal's structure and ground state.", "r²SCAN puts the magnetic metals Cr, Fe and Co too low in energy beside many of their compounds, so one that has been made can seem unstable, most of all where that element is among its competing phases."], "values": {"plasma_frequency_eV": 2.65, "rms_fermi_velocity_1e5_m_per_s": 4.89, "resistivity_times_mean_free_path_1e-16_ohm_m2": 35.9, "lowest_plasma_frequency_eV": 2.08, "highest_plasma_frequency_eV": 3.32, "resistivity_times_mean_free_path_along_best_axis_1e-16_ohm_m2": 24.8, "resistivity_times_mean_free_path_along_worst_axis_1e-16_ohm_m2": 51.3}, "structure": {"cell": {"a": 6.862, "b": 9.493, "c": 5.313}, "sites": [["Ca", "4e", 0, 0.25, 0.7252], ["Co", "8f", 0.2818, 0, 0], ["Pt", "4c", 0.25, 0.25, 0.25], ["Si", "8h", 0, 0.0632, 0.2013]], "relaxed_in": "r²SCAN", "starting_structure": "a calculated one, made by putting other elements into a structure from the Materials Project or the Crystallography Open Database and relaxing it with the learned potential PET-OMat"}, "ground_state": {"method": "r²SCAN", "program": "dft", "energy_above_hull_meV_per_atom": 23, "magnetic_order": "none"}, "notes_on_the_results": {"notes": ["The plasma frequency is 3.32 eV along a, 2.40 along b and 2.08 along c, with a root mean square of 2.65. On their own k-mesh, these sums have 0.16 states per eV and atom at the Fermi level.", "The resistivity times λ is 24.8 × 10⁻¹⁶ Ω m² along a, 41.9 along b and 51.3 along c, with a harmonic mean of 35.9."]}, "run_times": {"this_property": ["r²SCAN single point with band energies, 8 runs (12 atoms, 288 k-points): from 14 s (bands at 102 k-points) to 43 s (bands at 676 k-points) on 16 vCPUs (AMD EPYC), summing to 3.5 min.", "BoltzTraP2, band interpolation and Boltzmann transport, 4 runs (12 atoms): from 4 s (4 bands, 210 irreducible k-points) to 11 s (5 bands, 1,352 irreducible k-points) on 4 vCPUs (Intel Xeon), summing to 25 s.", "Together these used 58 vCPU-minutes."]}}